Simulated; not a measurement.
{"material": "CoAl(110) on Ta₃N₅(110) (pseudobrookite structure)", "family": "metal films on ceramics with which they would react", "design": {"metal": "CoAl(110)", "substrate": "Ta3N5(110)"}, "interface": "CoAl(110) on Ta₃N₅(110) (pseudobrookite structure)", "metal_structure": "caesium chloride", "model": "A clean film on a clean face, at 0 K. It is strained to a common cell with at least six of its atoms to a layer, and never to a smaller one or a multiple of that, even where the two lattices match, so it usually meets the face at many different sites. The work of adhesion is the work to part them, or twice the metal's surface energy if that is less. The contact angle follows from it by the Young–Dupré equation.", "method": "r²SCAN+rVV10 with PAW at 450 eV, in the DFT code. The learned potential PET-MAD searched for the face's reconstruction and the film's placing, and DFT relaxed the lowest that it found, with the ceramic's lower half held and the film's outer layers rigid. There is no dipole correction. Each material's crystal and surface energy, and an insulator's band edges, were calculated once beforehand, and aren't among this design's timed runs.", "check_against_measurements": {"summary": "This method failed its check. On 45 pairs that would react, changes in the work of adhesion were 1.3 J/m² from those of liquid drops, mostly read at second hand, where 0.45 was allowed and predicting none gives 0.94. Under half of the large changes had the right sign. The drops' works were divided by 0.78, for temperature. A real drop lies on the products of its reaction, while this film lies on the unreacted crystal. The angle was not scored, and the height and any barrier are unchecked.", "properties": {}}, "warnings": ["A barrier below about 1 eV may be no barrier at all, since r²SCAN's Fermi level stops near its own conduction edge, which lies up to 0.8 eV below HSE06's.", "The film is perfectly ordered, and none of its elements is let gather at a face. Its contact angle is only formal."], "caution": "Some of these results are doubtful; see the notes after them.", "work_of_adhesion_J_per_m2": 1.94, "work_to_part_J_per_m2": 1.94, "work_to_part_before_sides_relax_J_per_m2": 3.31, "work_to_part_by_PET_MAD_J_per_m2": 1.43, "given_back_as_sides_relax_J_per_m2": {"film": 0.28, "ceramic": 1.09}, "contact_angle_degrees": 106, "metal_surface_energy_J_per_m2": 2.67, "ceramic_surface_energy_mean_of_both_faces_J_per_m2": 1.48, "first_layer_above_highest_ceramic_atom_angstrom": 1.38, "first_layer_to_nearest_ceramic_atom": {"Al–N": {"least_angstrom": 1.9, "mean_angstrom": 2.36, "film_atoms": 10, "film_atoms_near_the_least": 5, "near_means_within_angstrom": 0.35}, "Al–Ta": {"least_angstrom": 2.73, "mean_angstrom": 2.97, "film_atoms": 10, "film_atoms_near_the_least": 8, "near_means_within_angstrom": 0.35}, "Co–N": {"least_angstrom": 1.93, "mean_angstrom": 2.21, "film_atoms": 10, "film_atoms_near_the_least": 9, "near_means_within_angstrom": 0.35}, "Co–Ta": {"least_angstrom": 2.44, "mean_angstrom": 2.98, "film_atoms": 10, "film_atoms_near_the_least": 4, "near_means_within_angstrom": 0.35}}, "in_the_top_angstrom_of_a_cell_of_the_bare_face": "5 N and 3 Ta", "area_angstrom2": 112.4, "film_principal_strains": [0.0308, -0.0286], "angle_as_laid_between_film_shortest_in_plane_bond_and_face_shortest_repeat_degrees": 56.3, "k_mesh": [5, 2, 1], "electron_barrier_with_HSE06_edges_eV": 0.23, "ceramic_HSE06_gap_on_its_mesh_eV": 2.29, "barrier_range_over_the_middle_atoms_eV": 0.24, "barrier_definition": "The bulk's HSE06 conduction edge, lined up on the electrostatic potential at the slab's middle atoms, less the slab's r²SCAN+rVV10 Fermi level. The range is the span of those atoms' line-ups. That span is between single sites of a thin, relaxed slab, and isn't the mean's error. In 173 test designs the innermost atoms alone moved the mean by at most about 0.25 eV.", "bulk_HSE06_and_r2SCAN_edges_seconds_on_16_CPUs": 50, "crystals": ["Ta₃N₅ is indexed in Cmcm, with a = 3.869 Å, b = 10.242 Å, c = 10.269 Å, as DFT relaxed it. It started from the Crystallography Open Database's entry 1005006, which PET-MAD relaxed first.", "CoAl is indexed in Pm-3m, with a = 2.818 Å, as DFT relaxed it. It started from the Materials Project's entry mp-284, which PET-MAD relaxed first."], "structure_relaxed_by_PET_MAD": {"cell_angstrom": [[0.0, 5.474, 0.0], [-20.538, 0.0, 0.0], [0.0, 0.0, 28.165]], "elements": ["N", "N", "N", "N", "N", "N", "Ta", "Ta", "Ta", "Ta", "Ta", "Ta", "N", "N", "N", "N", "N", "N", "N", "N", "Ta", "Ta", "Ta", "Ta", "Ta", "Ta", "N", "N", "N", "N", "N", "N", "N", "N", "N", "N", "N", "N", "Ta", "Ta", "Ta", "Ta", "Ta", "Ta", "N", "N", "N", "N", "N", "N", "N", "N", "Ta", "Ta", "Ta", "Ta", "Ta", "Ta", "N", "N", "N", "N", "N", "N", "N", "N", "N", "N", "N", "N", "Ta", "Ta", "Ta", "Ta", "Ta", "Ta", "N", "N", "N", "N", "N", "N", "N", "N", "Ta", "Ta", "Ta", "Ta", "Ta", "Ta", "N", "N", "N", "N", "N", "N", "Al", "Al", "Al", "Al", "Al", "Al", "Al", "Al", "Al", "Al", "Co", "Co", "Co", "Co", "Co", "Co", "Co", "Co", "Co", "Co", "Al", "Al", "Al", "Al", "Al", "Al", "Al", "Al", "Al", "Al", "Co", "Co", "Co", "Co", "Co", "Co", "Co", "Co", "Co", "Co", "Al", "Al", "Al", "Al", "Al", "Al", "Al", "Al", "Al", "Al", "Co", "Co", "Co", "Co", "Co", "Co", "Co", "Co", "Co", "Co", "Al", "Al", "Al", "Al", "Al", "Al", "Al", "Al", "Al", "Al", "Co", "Co", "Co", "Co", "Co", "Co", "Co", "Co", "Co", "Co"], "positions_angstrom": [[-0.776, 0.036, 5.5], [-11.045, 0.036, 5.5], [-4.36, 0.037, 5.501], [-14.629, 0.037, 5.501], [-7.702, 4.826, 5.829], [-17.972, 4.826, 5.829], [-2.567, 4.678, 6.057], [-12.836, 4.678, 6.057], [-5.754, 4.143, 6.212], [-16.023, 4.143, 6.212], [-9.651, 4.142, 6.213], [-19.92, 4.142, 6.213], [-1.256, 3.118, 6.431], [-11.525, 3.118, 6.431], [-3.881, 3.115, 6.414], [-14.15, 3.115, 6.414], [-9.062, 2.206, 6.679], [-19.332, 2.206, 6.679], [-6.342, 2.207, 6.684], [-16.611, 2.207, 6.684], [-4.527, 1.451, 7.017], [-14.796, 1.451, 7.017], [-0.609, 1.45, 7.02], [-10.878, 1.45, 7.02], [-7.702, 0.859, 7.236], [-17.971, 0.859, 7.236], [-2.568, 0.352, 7.558], [-12.837, 0.352, 7.558], [-9.551, 5.156, 7.774], [-19.82, 5.156, 7.774], [-5.855, 5.155, 7.775], [-16.124, 5.155, 7.775], [-0.764, 1.585, 9.109], [-11.033, 1.585, 9.109], [-4.371, 1.586, 9.109], [-14.64, 1.586, 9.109], [-7.702, 0.893, 9.326], [-17.972, 0.893, 9.326], [-2.568, 0.529, 9.588], [-12.837, 0.529, 9.588], [-5.751, 5.379, 9.769], [-16.02, 5.379, 9.769], [-9.652, 5.379, 9.769], [-19.921, 5.379, 9.769], [-1.223, 4.551, 10.082], [-11.492, 4.551, 10.082], [-3.912, 4.551, 10.082], [-14.181, 4.551, 10.082], [-9.037, 3.663, 10.427], [-19.304, 3.641, 10.401], [-6.37, 3.64, 10.398], [-16.638, 3.661, 10.422], [-4.551, 2.811, 10.658], [-14.809, 2.809, 10.66], [-0.584, 2.81, 10.659], [-10.863, 2.807, 10.662], [-7.683, 2.154, 10.9], [-17.988, 2.154, 10.9], [-2.568, 1.912, 11.075], [-12.837, 1.847, 11.14], [-9.486, 1.188, 11.357], [-19.744, 1.125, 11.409], [-5.929, 1.128, 11.406], [-16.188, 1.189, 11.356], [-0.654, 2.945, 12.732], [-10.977, 2.904, 12.75], [-4.485, 2.947, 12.731], [-14.697, 2.906, 12.748], [-7.647, 2.231, 13.088], [-18.029, 2.233, 13.088], [-2.567, 1.843, 13.064], [-12.837, 1.932, 13.172], [-5.708, 1.387, 13.514], [-16.005, 1.359, 13.399], [-9.667, 1.358, 13.399], [-19.965, 1.387, 13.506], [-1.231, 0.404, 13.495], [-11.483, 0.522, 13.802], [-3.906, 0.403, 13.492], [-14.191, 0.527, 13.809], [-9.122, 4.924, 13.511], [-19.351, 5.072, 14.307], [-6.321, 5.068, 14.308], [-16.551, 4.925, 13.508], [-4.401, 4.16, 14.282], [-14.722, 4.188, 14.308], [-0.734, 4.161, 14.285], [-10.952, 4.187, 14.311], [-7.846, 3.823, 14.288], [-17.83, 3.827, 14.288], [-2.567, 3.193, 14.562], [-12.836, 3.442, 14.536], [-9.546, 2.514, 15.164], [-20.24, 2.433, 15.284], [-5.435, 2.435, 15.283], [-16.123, 2.516, 15.163], [-14.836, 2.381, 16.675], [-10.836, 2.38, 16.674], [-6.713, 2.404, 16.704], [-2.567, 2.482, 16.419], [-18.959, 2.404, 16.703], [-14.896, -0.297, 16.85], [-10.779, -0.297, 16.851], [-6.655, -0.292, 16.537], [-2.568, -0.291, 16.679], [-19.02, -0.291, 16.537], [-16.937, 1.126, 16.652], [-12.836, 1.002, 16.746], [-8.735, 1.126, 16.651], [-4.57, 1.128, 16.694], [-0.564, 1.125, 16.694], [-16.931, 3.749, 16.586], [-12.836, 3.759, 16.449], [-8.742, 3.749, 16.588], [-4.635, 3.724, 16.73], [-0.498, 3.722, 16.731], [-16.936, 2.415, 18.676], [-12.837, 2.418, 18.649], [-8.738, 2.414, 18.676], [-4.63, 2.402, 18.707], [-0.504, 2.401, 18.708], [-16.941, -0.318, 18.644], [-12.837, -0.337, 18.679], [-8.733, -0.318, 18.644], [-4.627, -0.312, 18.655], [-0.507, -0.313, 18.656], [-14.883, 1.061, 18.728], [-10.79, 1.061, 18.728], [-6.706, 1.033, 18.66], [-2.567, 1.064, 18.661], [-18.967, 1.033, 18.66], [-14.884, 3.759, 18.71], [-10.788, 3.759, 18.71], [-6.697, 3.796, 18.662], [-2.567, 3.772, 18.645], [-18.974, 3.796, 18.663], [-14.889, 2.414, 20.672], [-10.781, 2.414, 20.672], [-6.674, 2.414, 20.672], [-2.566, 2.414, 20.672], [-18.997, 2.414, 20.672], [-14.889, -0.323, 20.672], [-10.781, -0.323, 20.672], [-6.674, -0.323, 20.672], [-2.566, -0.323, 20.672], [-18.997, -0.323, 20.672], [-16.943, 1.046, 20.672], [-12.835, 1.046, 20.672], [-8.728, 1.046, 20.672], [-4.62, 1.046, 20.672], [-0.512, 1.046, 20.672], [-16.943, 3.783, 20.672], [-12.835, 3.783, 20.672], [-8.728, 3.783, 20.672], [-4.62, 3.783, 20.672], [-0.512, 3.783, 20.672], [-16.943, 2.414, 22.665], [-12.835, 2.414, 22.665], [-8.728, 2.414, 22.665], [-4.62, 2.414, 22.665], [-0.512, 2.414, 22.665], [-16.943, -0.323, 22.665], [-12.835, -0.323, 22.665], [-8.728, -0.323, 22.665], [-4.62, -0.323, 22.665], [-0.512, -0.323, 22.665], [-14.889, 1.046, 22.665], [-10.781, 1.046, 22.665], [-6.674, 1.046, 22.665], [-2.566, 1.046, 22.665], [-18.997, 1.046, 22.665], [-14.889, 3.783, 22.665], [-10.781, 3.783, 22.665], [-6.674, 3.783, 22.665], [-2.566, 3.783, 22.665], [-18.997, 3.783, 22.665]]}, "structure_relaxed_by_DFT": {"cell_angstrom": [[0.0, 5.474, 0.0], [-20.538, 0.0, 0.0], [0.0, 0.0, 28.165]], "elements": ["N", "N", "N", "N", "N", "N", "Ta", "Ta", "Ta", "Ta", "Ta", "Ta", "N", "N", "N", "N", "N", "N", "N", "N", "Ta", "Ta", "Ta", "Ta", "Ta", "Ta", "N", "N", "N", "N", "N", "N", "N", "N", "N", "N", "N", "N", "Ta", "Ta", "Ta", "Ta", "Ta", "Ta", "N", "N", "N", "N", "N", "N", "N", "N", "Ta", "Ta", "Ta", "Ta", "Ta", "Ta", "N", "N", "N", "N", "N", "N", "N", "N", "N", "N", "N", "N", "Ta", "Ta", "Ta", "Ta", "Ta", "Ta", "N", "N", "N", "N", "N", "N", "N", "N", "Ta", "Ta", "Ta", "Ta", "Ta", "Ta", "N", "N", "N", "N", "N", "N", "Al", "Al", "Al", "Al", "Al", "Al", "Al", "Al", "Al", "Al", "Co", "Co", "Co", "Co", "Co", "Co", "Co", "Co", "Co", "Co", "Al", "Al", "Al", "Al", "Al", "Al", "Al", "Al", "Al", "Al", "Co", "Co", "Co", "Co", "Co", "Co", "Co", "Co", "Co", "Co", "Al", "Al", "Al", "Al", "Al", "Al", "Al", "Al", "Al", "Al", "Co", "Co", "Co", "Co", "Co", "Co", "Co", "Co", "Co", "Co", "Al", "Al", "Al", "Al", "Al", "Al", "Al", "Al", "Al", "Al", "Co", "Co", "Co", "Co", "Co", "Co", "Co", "Co", "Co", "Co"], "positions_angstrom": [[-0.776, 0.036, 5.5], [-11.045, 0.036, 5.5], [-4.36, 0.037, 5.501], [-14.629, 0.037, 5.501], [-7.702, 4.826, 5.829], [-17.972, 4.826, 5.829], [-2.567, 4.678, 6.057], [-12.836, 4.678, 6.057], [-5.754, 4.143, 6.212], [-16.023, 4.143, 6.212], [-9.651, 4.142, 6.213], [-19.92, 4.142, 6.213], [-1.256, 3.118, 6.431], [-11.525, 3.118, 6.431], [-3.881, 3.115, 6.414], [-14.15, 3.115, 6.414], [-9.062, 2.206, 6.679], [-19.332, 2.206, 6.679], [-6.342, 2.207, 6.684], [-16.611, 2.207, 6.684], [-4.527, 1.451, 7.017], [-14.796, 1.451, 7.017], [-0.609, 1.45, 7.02], [-10.878, 1.45, 7.02], [-7.702, 0.859, 7.236], [-17.971, 0.859, 7.236], [-2.568, 0.352, 7.558], [-12.837, 0.352, 7.558], [-9.551, 5.156, 7.774], [-19.82, 5.156, 7.774], [-5.855, 5.155, 7.775], [-16.124, 5.155, 7.775], [-0.764, 1.585, 9.109], [-11.033, 1.585, 9.109], [-4.371, 1.586, 9.109], [-14.64, 1.586, 9.109], [-7.702, 0.893, 9.326], [-17.972, 0.893, 9.326], [-2.568, 0.529, 9.588], [-12.837, 0.529, 9.588], [-5.751, 5.379, 9.769], [-16.02, 5.379, 9.769], [-9.652, 5.379, 9.769], [-19.921, 5.379, 9.769], [-1.223, 4.551, 10.082], [-11.492, 4.551, 10.082], [-3.912, 4.551, 10.082], [-14.181, 4.551, 10.082], [-9.035, 3.651, 10.397], [-19.298, 3.638, 10.382], [-6.375, 3.639, 10.383], [-16.638, 3.652, 10.398], [-4.552, 2.82, 10.682], [-14.811, 2.814, 10.678], [-0.583, 2.82, 10.682], [-10.862, 2.814, 10.678], [-7.692, 2.171, 10.921], [-17.981, 2.171, 10.921], [-2.567, 1.912, 11.057], [-12.836, 1.843, 11.118], [-9.488, 1.174, 11.34], [-19.751, 1.116, 11.39], [-5.922, 1.116, 11.39], [-16.184, 1.174, 11.34], [-0.66, 2.936, 12.717], [-10.98, 2.867, 12.73], [-4.474, 2.936, 12.717], [-14.691, 2.869, 12.729], [-7.666, 2.238, 13.051], [-18.007, 2.238, 13.051], [-2.567, 1.842, 13.062], [-12.836, 1.883, 13.166], [-5.714, 1.388, 13.481], [-16.0, 1.341, 13.383], [-9.672, 1.34, 13.384], [-19.96, 1.388, 13.482], [-1.231, 0.432, 13.566], [-11.488, 0.507, 13.843], [-3.904, 0.432, 13.566], [-14.184, 0.509, 13.844], [-9.139, 4.902, 13.447], [-19.329, 5.081, 14.257], [-6.343, 5.081, 14.257], [-16.532, 4.904, 13.448], [-4.415, 4.17, 14.295], [-14.736, 4.163, 14.283], [-0.719, 4.17, 14.295], [-10.935, 4.163, 14.284], [-7.852, 3.832, 14.269], [-17.819, 3.832, 14.269], [-2.567, 3.21, 14.523], [-12.836, 3.375, 14.534], [-9.579, 2.516, 15.146], [-20.174, 2.48, 15.244], [-5.499, 2.48, 15.243], [-16.092, 2.52, 15.144], [-14.822, 2.387, 16.66], [-10.851, 2.387, 16.66], [-6.729, 2.408, 16.692], [-2.567, 2.504, 16.401], [-18.943, 2.407, 16.692], [-14.871, -0.283, 16.81], [-10.801, -0.282, 16.81], [-6.662, -0.284, 16.543], [-2.567, -0.27, 16.666], [-19.011, -0.284, 16.542], [-16.924, 1.131, 16.582], [-12.836, 1.014, 16.729], [-8.749, 1.132, 16.58], [-4.579, 1.124, 16.65], [-0.555, 1.124, 16.65], [-16.913, 3.77, 16.542], [-12.836, 3.753, 16.425], [-8.76, 3.77, 16.541], [-4.645, 3.729, 16.687], [-0.49, 3.729, 16.687], [-16.93, 2.418, 18.646], [-12.836, 2.423, 18.634], [-8.742, 2.418, 18.646], [-4.633, 2.408, 18.671], [-0.5, 2.408, 18.671], [-16.937, -0.306, 18.611], [-12.836, -0.326, 18.66], [-8.735, -0.305, 18.611], [-4.625, -0.308, 18.618], [-0.508, -0.308, 18.618], [-14.882, 1.072, 18.681], [-10.79, 1.072, 18.681], [-6.707, 1.041, 18.622], [-2.567, 1.078, 18.627], [-18.965, 1.041, 18.622], [-14.881, 3.769, 18.656], [-10.791, 3.769, 18.656], [-6.708, 3.799, 18.625], [-2.567, 3.777, 18.614], [-18.964, 3.799, 18.625], [-14.89, 2.421, 20.639], [-10.782, 2.421, 20.639], [-6.674, 2.421, 20.639], [-2.566, 2.421, 20.639], [-18.997, 2.421, 20.639], [-14.89, -0.316, 20.639], [-10.782, -0.316, 20.639], [-6.674, -0.316, 20.639], [-2.566, -0.316, 20.639], [-18.997, -0.316, 20.639], [-16.943, 1.053, 20.639], [-12.836, 1.053, 20.639], [-8.728, 1.053, 20.639], [-4.62, 1.053, 20.639], [-0.513, 1.053, 20.639], [-16.943, 3.79, 20.639], [-12.836, 3.79, 20.639], [-8.728, 3.79, 20.639], [-4.62, 3.79, 20.639], [-0.513, 3.79, 20.639], [-16.943, 2.421, 22.632], [-12.836, 2.421, 22.632], [-8.728, 2.421, 22.632], [-4.62, 2.421, 22.632], [-0.513, 2.421, 22.632], [-16.943, -0.316, 22.632], [-12.836, -0.316, 22.632], [-8.728, -0.316, 22.632], [-4.62, -0.316, 22.632], [-0.513, -0.316, 22.632], [-14.89, 1.053, 22.632], [-10.782, 1.053, 22.632], [-6.674, 1.053, 22.632], [-2.566, 1.053, 22.632], [-18.997, 1.053, 22.632], [-14.89, 3.79, 22.632], [-10.782, 3.79, 22.632], [-6.674, 3.79, 22.632], [-2.566, 3.79, 22.632], [-18.997, 3.79, 22.632]]}, "notes_on_the_results": {"warnings": ["The ceramic's top, from which the height is taken, is at its highest N, and 0.27 Å above the bare face's. Of the atoms in its outer 1 Å, 6 of 10 N have risen by 0.17 to 0.27 Å, 4 of 10 N have sunk by 0.11 to 0.63 Å and 2 of 6 Ta have sunk by 0.16 Å. The rest have kept their heights within 0.1 Å.", "By PET-MAD's energies of known phases, these two would react, by 0.13 eV an atom. This is their contact before any new phase has grown."]}, "run_times": ["search of a film's placings with PET-MAD (176 atoms): 166 s on 16 vCPUs (AMD EPYC).", "r²SCAN+rVV10 relaxation of a slab, 5 runs (80 to 176 atoms): 102 to 1,497 s each on 16 vCPUs (Intel Xeon).", "r²SCAN+rVV10 levels of a slab (176 atoms): 159 s on 16 vCPUs (AMD EPYC)."]}